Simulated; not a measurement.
{"formula": "Pd5Au6", "space_group": "Cmmm", "property": "Mössbauer parameters", "of": {"nucleus": "197Au"}, "method": {"name": "r²SCAN", "program": "dft", "known_error": "Those of linear gold(I) were 11 to 38% too small, and those of square-planar gold(III) up to 1.9 mm/s off, most of all where the measured one is near zero."}, "notes": ["Spin–orbit coupling is left out, which can move the gradients at and beside Au. In our tests it moved some heavy elements' by next to nothing, and Bi's in Bi₂Se₃ by over half.", "Where the asymmetry is near 1, the signs and Vzz's axis say little."], "structure": {"cell": {"a": 4.474, "b": 13.413, "c": 6.298}, "sites": [["Pd", "2a", 0, 0, 0], ["Pd", "4i", 0, 0.3327, 0], ["Pd", "4j", 0, 0.3286, 0.5], ["Au", "4l", 0, 0.5, 0.2663], ["Au", "8n", 0, 0.159, 0.2576]], "relaxed_in": "r²SCAN", "starting_structure": "a calculated one from the Alexandria database"}, "values": {"sites": {"Au1": {"isomer_shift_mm_per_s": null, "quadrupole_splitting_mm_per_s": -0.8, "Vzz_1e21_V_per_m2": -6.75, "asymmetry": 0.88, "Vzz_axis": "along b"}, "Au2": {"isomer_shift_mm_per_s": null, "quadrupole_splitting_mm_per_s": 0.69, "Vzz_1e21_V_per_m2": 6.45, "asymmetry": 0.12, "Vzz_axis": "towards a neighbouring Pd"}}}, "ground_state": {"method": "r²SCAN", "program": "dft", "energy_above_hull_meV_per_atom": 97, "magnetic_order": "none"}, "notes_on_the_results": {"notes": ["The parameters are for atoms at rest. Velocities are for the γ ray of 77.3 keV. The splitting has the sign of eQVzz, for the ground level's tabulated quadrupole moment Q of +547 mb (Stone, IAEA, INDC(NDS)-0833, 2021). A site's number counts its element's sites in the structure's order.", "At Au1 the isomer shift comes out as +0.51 mm/s.", "At Au2 the isomer shift comes out as +1.05 mm/s.", "By Löwdin's projections in the DFT code, Au1's d orbitals hold 9.76 electrons, and dxy + dx²−y² − (dxz + dyz)/2 − dz² is +0.03, with z along the axis of Vzz; Au2's d orbitals hold 9.74 electrons, and dxy + dx²−y² − (dxz + dyz)/2 − dz² is −0.05, with z along the axis of Vzz. These counts move charge from anions to cations, so they compare only between sites with like neighbours, and to about 0.03 electron. A positive imbalance makes Vzz more positive, but uneven p orbitals, which aren't counted, often outweigh it.", "The isomer shift is against a source in Pt, from the density at the nucleus by a straight line that is fitted to the measured shifts of 12 sites. It misses those by nearly a fifth of their range, so the shift isn't given as a value."]}, "run_times": {"this_property": ["r²SCAN single point with electric field gradients (11 atoms, 960 k-points): 87 s on 4 vCPUs (Intel Xeon).", "r²SCAN single point with electric field gradients on a coarser k-mesh as a check (11 atoms, 480 k-points): 90 s on 4 vCPUs (Intel Xeon).", "r²SCAN single point (11 atoms, 480 k-points): 87 s on 4 vCPUs (Intel Xeon).", "Together these used 18 vCPU-minutes."]}}